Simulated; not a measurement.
{"formula": "Ba2Sb2As", "space_group": "Immm", "property": "Mössbauer parameters", "of": {"nucleus": "121Sb"}, "method": {"name": "r²SCAN+rVV10", "program": "dft", "known_error": "In our tests its isomer shifts missed 16 measured ones by 0.5 mm/s on average, and its quadrupole couplings missed 83 measured ones of various elements, three of them Sb's, by 10% in the median."}, "notes": ["The parameters are for atoms at rest. Velocities are for the γ ray of 37.13 keV. The coupling is eQVzz, for the ground level's tabulated quadrupole moment Q of −543 mb (Stone, IAEA, INDC(NDS)-0833, 2021).", "The isomer shift is against InSb, from the density at the nucleus by a straight line that is fitted to the measured shifts of 16 sites. In our tests that line put InSb itself at +0.47 mm/s, and not at zero. How well it ranks similar crystals hasn't been tested.", "Spin–orbit coupling is left out, which can move the gradients at and beside Sb. In our tests it moved some heavy elements' by next to nothing, and Bi's in Bi₂Se₃ by over half."], "structure": {"cell": {"a": 4.4, "b": 7.601, "c": 10.047}, "sites": [["Ba", "4i", 0, 0, 0.2661], ["Sb", "4g", 0, 0.2931, 0], ["As", "2b", 0, 0.5, 0.5]], "relaxed_in": "r²SCAN+rVV10", "starting_structure": "a guess, made by putting other elements into another crystal's structure, and relaxing or resizing it with learned potentials"}, "values": {"sites": {"Sb": {"isomer_shift_mm_per_s": -0.87, "quadrupole_coupling_mm_per_s": 17.35, "Vzz_1e21_V_per_m2": -39.6, "asymmetry": 0.7, "Vzz_axis": "along c"}}}, "ground_state": {"method": "r²SCAN+rVV10", "program": "dft", "energy_above_hull_meV_per_atom": 125, "magnetic_order": "none"}, "notes_on_the_results": {"notes": ["By Löwdin's projections, Sb's valence shell holds 1.61 s and 3.50 p electrons, of which the p orbital along the axis of Vzz holds 1.42 electrons, and the two across it 1.04 each on average. These counts move charge from anions to cations, so they compare only between sites with like neighbours, and to about 0.03 electron. In our tests such counts followed large changes of a gradient, but not always those of about 10%. In a few test crystals an s electron was worth about −19 mm/s of shift, and a p electron +1."]}, "run_times": {"this_property": ["r²SCAN+rVV10 single point with electric field gradients, 2 runs (5 atoms): 9 s (1,215 k-points) and 13 s (2,304 k-points) on 16 vCPUs (AMD EPYC).", "r²SCAN+rVV10 single point (5 atoms, 540 k-points): 25 s on 4 vCPUs (AMD EPYC).", "Together these used 7.5 vCPU-minutes."]}}